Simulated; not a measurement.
{"formula": "Pt2SeS", "space_group": "P-4m2", "property": "refractive index and optical absorption", "method": {"name": "r²SCAN by independent particles, moved to HSE06's gap, without excitons, local fields, phonons or spin–orbit coupling", "program": "dft", "known_error": "In our tests on 54 crystals with direct gaps over 1.2 eV, it missed the refractive index measured below the gap by 3% on average, while Abbe numbers were about a quarter too high, and absorption near the edge was often only half the measured."}, "notes": ["The onsets share the error of HSE06's gap. In our tests on nine compounds of Pd, Pt or Ir without moments, none an oxide, fluoride or chloride, HSE06 missed the measured gap by 0.3 eV on average, either way."], "caution": "Some of these results are doubtful; see the notes after them.", "values": {"refractive_index_at_long_wavelengths": 3.34, "electronic_permittivity": 11.2, "refractive_index_at_589_nm": 3.97, "refractive_index_at_589_nm_by_polarisation": {"across c": 3.55, "along c": 4.7}, "birefringence_at_long_wavelengths": 0.598, "birefringence_at_589_nm": 1.151, "abbe_number": null, "onset_of_direct_absorption_at_1_per_μm_eV": 1.9, "onset_above_band_gap_eV": 0.53, "onset_of_direct_absorption_at_10_per_μm_eV": 2.35, "direct_absorption_at_589_nm_per_μm": 1.2, "efficiency_of_an_ideal_solar_cell_0.5_μm_thick_by_direct_absorption_percent": 19.8}, "structure": {"cell": {"a": 3.58, "c": 6.277}, "sites": [["Pt", "2g", 0, 0.5, 0.26], ["Se", "1a", 0, 0, 0], ["S", "1d", 0, 0, 0.5]], "relaxed_in": "r²SCAN", "starting_structure": "a calculated one, made by putting other elements into a structure from the Materials Project or the Crystallography Open Database and relaxing it with the learned potential PET-OMat"}, "ground_state": {"method": "r²SCAN", "program": "dft", "energy_above_hull_meV_per_atom": 23, "magnetic_order": "none"}, "notes_on_the_results": {"notes": ["Every transition is moved up by 0.94 eV, which makes the least direct gap 1.47 eV, as in HSE06. The band gap in HSE06 is 1.37 eV, and without phonons nothing is absorbed between the two.", "The transition across r²SCAN's least direct gap, at M, is forbidden or nearly so: its Kane energy 2|p|²/m is under 0.01 eV. The first transition at that point whose mean Kane energy is 1 eV or more lies 1.38 eV higher.", "Direct absorption that is under 1 per μm, but can still matter in a thick piece, begins at the least direct gap of 1.47 eV.", "Some polarisation reaches 1 per μm at 1.66 eV, and at 2.26 eV all of them do, a spread of 0.60 eV. By axis, it is first reached at 2.26 eV across c and 1.66 eV along c.", "Up to 8 eV, the mean ε₂, smoothed, has peaks of 18 at 3.6 eV and 8.4 at 6.7 eV.", "Light of 589 nm lies above the direct gap, so the index there is the real part of a complex one, which we haven't tested and which can change fast with the wavelength. The mean index rises by 0.4307 from 656 to 486 nm, for an Abbe number of 6.9, which doesn't count, since the crystal absorbs at or near those wavelengths.", "Sunlight (AM1.5G) offers 34.0 mA/cm² above the band gap of 1.37 eV, of which a film 500 nm thick on a mirror, with no reflection at its front, absorbs 20.3 by direct transitions. With only the radiative loss of a perfect absorber with that gap, a film's efficiency would be 19.8%. That is as uncertain as the absorption near the edge.", "The shift exceeds the gap that it corrects, so the strength of the absorption near the edge is uncertain. If p, d or f levels of Pt form a band edge, spin–orbit coupling mixes them, which can brighten a weak or forbidden transition, though not one that parity forbids, and can shrink the spread between polarisations.", "Spin–orbit coupling, which is left out, narrows the least direct gap by 0.09 eV, and may move the onsets by as much.", "The remaining notes are on the crystal's structure and ground state.", "At its size, the gap in r²SCAN is typically 20 to 40% too narrow, by our tests, and can be under half the real one."]}, "run_times": {"this_property": ["HSE06 single point with band energies (4 atoms, 216 k-points, bands at 5 k-points): 28 s on 16 vCPUs (AMD EPYC).", "r²SCAN single point with independent-particle optics, 2 runs (4 atoms, 384 k-points): 10 s (1 k-point for the optics, 17 empty bands) and 2.2 min (27 empty bands) on 4 vCPUs (AMD EPYC).", "Together these used 17 vCPU-minutes."]}}